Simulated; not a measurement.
{"formula": "Cs3Mg2GeBr9", "space_group": "P-3m1", "property": "refractive index and optical absorption", "method": {"name": "r²SCAN+rVV10 by independent particles, moved to HSE06's gap, without excitons, local fields, phonons or spin–orbit coupling", "program": "dft", "known_error": "In our tests on 54 crystals with direct gaps over 1.2 eV, it missed the refractive index measured below the gap by 3% on average, while Abbe numbers were about a quarter too high, and absorption near the edge was often only half the measured."}, "notes": ["The onsets share the error of HSE06's gap. In our tests on 31 oxides and halides of Zn, Cd, Ga, In, Ge, Sn or Sb, HSE06's gap was nearly always narrower than the measured one, by 0.55 eV on average.", "The remaining notes are on the crystal's structure and ground state.", "The gap of a halide in r²SCAN+rVV10 is typically 25 to 35% too narrow, by our tests."], "values": {"refractive_index_at_long_wavelengths": 1.94, "electronic_permittivity": 3.78, "refractive_index_at_589_nm": 2.01, "birefringence_at_long_wavelengths": 0.002, "birefringence_at_589_nm": 0.005, "abbe_number": 18, "onset_of_direct_absorption_at_1_per_μm_eV": 3.93, "onset_above_band_gap_eV": 0.7, "onset_of_direct_absorption_at_10_per_μm_eV": 3.98, "direct_absorption_at_589_nm_per_μm": 0, "efficiency_of_an_ideal_solar_cell_0.5_μm_thick_by_direct_absorption_percent": 0.1}, "structure": {"cell": {"a": 7.641, "c": 9.365}, "sites": [["Cs", "1a", 0, 0, 0], ["Cs", "2d", "1/3", "2/3", 0.3351], ["Mg", "2d", "1/3", "2/3", 0.8393], ["Ge", "1b", 0, 0, 0.5], ["Br", "3e", 0.5, 0, 0], ["Br", "6i", 0.1701, 0.8299, 0.6717]], "relaxed_in": "r²SCAN+rVV10", "starting_structure": "a calculated one from the Alexandria database"}, "ground_state": {"method": "r²SCAN+rVV10", "program": "dft", "energy_above_hull_meV_per_atom": 32, "magnetic_order": "none"}, "notes_on_the_results": {"notes": ["Every transition is moved up by 0.55 eV, which makes the least direct gap 3.84 eV, as in HSE06. The band gap in HSE06 is 3.23 eV, and without phonons nothing is absorbed between the two.", "The transition across r²SCAN+rVV10's least direct gap, at A, is weak: its Kane energy 2|p|²/m is 0.42 eV, as a mean over polarisations (0.63 across c and 0.00 along c). That is summed over the 3 transitions within about 0.03 eV of the lowest. The first transition at that point whose mean Kane energy is 1 eV or more lies 0.12 eV higher.", "The polarisations' onsets lie close together: their spread, from where one reaches 1 per μm to where all do, is 0.03 eV.", "Up to 11 eV, the mean ε₂, smoothed by 0.1 eV, has 5 peaks, of which the lowest in energy and the most prominent are 2.8 at 4.2 eV, 4.0 at 5.1 eV, 3.2 at 6.5 eV and 5.6 at 8.3 eV."]}, "run_times": {"this_property": ["HSE06 single point with band energies (15 atoms, 18 k-points, bands at 2 k-points): 10 s on 16 vCPUs (AMD EPYC).", "r²SCAN+rVV10 single point with independent-particle optics (15 atoms, 36 k-points, 145 bands, k·p interpolation between the k-points): 67 s on 4 vCPUs (Intel Xeon).", "r²SCAN+rVV10 single point with independent-particle optics (15 atoms, 36 k-points, 1 k-point for the optics, 35 empty bands): 40 s on 4 vCPUs (Intel Xeon).", "Together these used 9.8 vCPU-minutes."]}}